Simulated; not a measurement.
{"material": "P-3m1 ZrTe₂(0001) on Fm-3m Ir(111)", "family": "joints between two conductors", "design": {"substrate": "Ir", "film": "ZrTe2", "fit": 1}, "method": "One abrupt interface between two stoichiometric slabs in vacuum, at 0 K, with the film strained to the substrate. Indices are on the axes of each space group's standard setting. Each crystal was relaxed beforehand in r²SCAN+rVV10 in VASP. The learned potential PET-MAD ranked its faces and endings, and with D3 chose the arrangement, and but for magnetic metals and some other magnets set the film's thinning and inner displacements and each slab's far face, which DFT holds as they are. r²SCAN+rVV10 in our DFT code (PAW, 480 eV, dipole correction) relaxed up to 6 Å on each side of the interface, and the same atoms of each slab alone, for up to three pairs of endings. The values are those of the pair with the highest work of separation less the cost of its two cuts, which is the potential's less what the bare slabs gain in DFT.", "check_against_measurements": {"summary": "The works were compared with published values for 30 pairs. The 6 pairs of solid elements, whose values rest on estimated surface energies, were 0.27 J/m² off (root mean square), but the 24 of a metal on a carbide, nitride or boride, mostly measured as liquid drops and then raised by 28% (the median by which the solid metals' calculated surface energies exceed their liquids' measured surface tensions), were 1.3 J/m² too high on average, and their differences hardly beat predicting none (1.15 against 1.26 J/m²). The work functions of 41 faces, nearly all of elements, were 0.31 eV off, and 0.11 eV too low on average. Works between other compounds, and the distance, are unchecked. About a fifth of the library was added after this comparison: most of its magnets, ordered alloys and semimetals, every crystal of over 24 atoms, and those with Pr, Nd or a noble gas.", "properties": {"work of separation": {"bar": "missed, with an error in a change of 1.18 J/m², against a bar of 0.45 and 1.44 for predicting no change", "least_change_taken_as_resolved": "1.45 J/m²"}, "contact potential": {"bar": "missed, with an error in a change of 0.41 eV, against a bar of 0.30 and 0.82 for predicting no change", "least_change_taken_as_resolved": "0.45 eV"}}}, "warnings": ["Nothing tests how far the two crystals would react in time, or whether this interface could be grown. Other faces, endings or oxygen contents can give very different values."], "caution": "Some of these results are doubtful; see the notes after them.", "substrate": {"formula": "Ir", "space_group": "Fm-3m", "lattice_lengths_A": [3.833, 3.833, 3.833], "face": "(111)", "cells_in_the_ending": 1, "outer_planes_before_relaxing": "Ir, Ir at 2.2 Å", "bare_work_function_eV": 5.62}, "film": {"formula": "ZrTe2", "space_group": "P-3m1", "lattice_lengths_A": [3.989, 3.989, 6.779], "face": "(0001)", "cells_in_the_ending": 1, "outer_planes_before_relaxing": "Te, Zr at 1.8 Å", "on_the_relaxed_bare_face": "each element's outermost atom lies at a depth of 0.0 Å for Te and 1.7 Å for Zr", "note": "The lattice lengths are the unstrained crystal's, and the bare levels the strained film's.", "bare_work_function_eV": 5.06}, "fit": "4 cells of ZrTe₂(0001) on 9 of Ir(111), with [1-210] along [10-1], in 57.2 Å² and 78 atoms; the film is strained by +1.9% and +1.9% in the plane and −2.2% along its normal", "values": {"work_of_separation_J_per_m2": 1.31, "shortest_distance_across_A": 2.6, "contact_potential_eV": -0.56}, "standard_errors": {}, "definitions": {"work_of_separation_J_per_m2": "The energy to part the interface into two relaxed slabs, with the film still strained.", "shortest_distance_across_A": "The shortest distance between an atom of the substrate and one of the film.", "contact_potential_eV": "The film's work function less the substrate's, on the bare faces that join."}, "search": ["the learned potential PET-MAD, with D3's dispersion, relaxed 32 placings, and has a work of separation of 1.35 J/m² for this one", "ZrTe₂ ends, before relaxing and in one cell of its face, in Te, Zr at 1.8 Å"], "other_endings": [], "bonding": "shortest distance across 2.60 Å (Te–Ir, the film's atom first); contacts within 1.17 times their covalent radii and 0.7 Å of both atoms' shortest: Te–Ir 12.2 per nm² at 2.60–2.81 Å", "structure": {"cell_A": [[8.13, 0.0, 0.0], [-4.065, 7.041, 0.0], [0.0, 0.0, 38.4]], "symbols": "Ir Ir Ir Ir Ir Ir Ir Ir Ir Ir Ir Ir Ir Ir Ir Ir Ir Ir Ir Ir Ir Ir Ir Ir Ir Ir Ir Ir Ir Ir Ir Ir Ir Ir Ir Ir Ir Ir Ir Ir Ir Ir Ir Ir Ir Ir Ir Ir Ir Ir Ir Ir Ir Ir Te Zr Te Te Zr Te Te Zr Te Te Zr Te Te Zr Te Te Zr Te Te Zr Te Te Zr Te", "substrate_atoms": 54, "positions_from_the_learned_potential_A": [[1.36, 0.78, 7.38], [0.0, 1.56, 9.55], [0.0, 0.0, 11.75], [1.35, 0.78, 13.99], [-0.0, 1.58, 16.18], [-0.0, 0.0, 18.3], [0.0, 3.13, 7.38], [-1.35, 3.91, 9.55], [-1.36, 2.35, 11.75], [-0.0, 3.13, 13.99], [-1.35, 3.92, 16.22], [6.77, 2.35, 18.38], [-1.35, 5.48, 7.38], [-2.71, 6.26, 9.55], [-2.71, 4.69, 11.75], [-1.35, 5.48, 13.99], [-2.69, 6.25, 16.18], [5.41, 4.69, 18.38], [4.07, 0.78, 7.38], [2.71, 1.56, 9.55], [2.71, -0.0, 11.75], [4.06, 0.78, 14.0], [2.7, 1.56, 16.16], [2.71, 0.01, 18.38], [2.71, 3.13, 7.38], [1.36, 3.91, 9.55], [1.36, 2.35, 11.75], [2.71, 3.13, 13.99], [1.35, 3.92, 16.22], [1.36, 2.35, 18.38], [1.36, 5.48, 7.38], [0.0, 6.26, 9.55], [-0.0, 4.69, 11.75], [1.35, 5.48, 13.99], [0.0, 6.25, 16.22], [-0.0, 4.7, 18.42], [6.78, 0.78, 7.38], [5.42, 1.56, 9.55], [5.42, -0.0, 11.75], [6.77, 0.78, 13.99], [5.43, 1.56, 16.16], [5.42, 0.01, 18.38], [5.42, 3.13, 7.38], [4.07, 3.91, 9.55], [4.07, 2.35, 11.75], [5.42, 3.13, 14.0], [4.06, 3.92, 16.16], [4.07, 2.35, 18.28], [4.07, 5.48, 7.38], [2.71, 6.26, 9.55], [2.71, 4.69, 11.75], [4.06, 5.48, 13.99], [2.69, 6.25, 16.18], [2.72, 4.69, 18.38], [-2.02, 5.83, 31.02], [4.09, 6.99, 29.28], [2.04, 1.13, 27.56], [-2.02, 5.81, 24.33], [4.08, 6.99, 22.66], [2.0, 1.11, 20.83], [4.08, 2.31, 31.02], [2.05, 3.47, 29.28], [4.08, 4.65, 27.56], [4.07, 2.32, 24.41], [2.09, 3.44, 22.64], [4.07, 4.7, 20.83], [2.05, 5.83, 31.02], [0.02, 6.99, 29.28], [6.11, 1.13, 27.56], [2.03, 5.82, 24.33], [4.06, 0.02, 22.67], [6.13, 1.11, 20.83], [0.02, 2.31, 31.02], [6.12, 3.47, 29.28], [0.01, 4.65, 27.56], [0.0, 2.32, 24.32], [6.05, 3.44, 22.63], [0.0, 4.67, 21.01]], "relaxed_positions_A": [[1.36, 0.78, 7.38], [0.0, 1.56, 9.55], [0.0, 0.0, 11.75], [1.37, 0.78, 13.97], [0.0, 1.57, 16.18], [-0.01, 0.01, 18.33], [0.0, 3.13, 7.38], [-1.35, 3.91, 9.55], [-1.36, 2.35, 11.75], [0.01, 3.13, 13.98], [-1.36, 3.91, 16.21], [6.76, 2.35, 18.37], [-1.35, 5.48, 7.38], [-2.71, 6.26, 9.55], [-2.71, 4.69, 11.75], [-1.34, 5.47, 13.99], [-2.71, 6.26, 16.18], [5.4, 4.68, 18.38], [4.07, 0.78, 7.38], [2.71, 1.56, 9.55], [2.71, 0.0, 11.75], [4.07, 0.78, 13.97], [2.71, 1.56, 16.16], [2.71, 0.02, 18.38], [2.71, 3.13, 7.38], [1.36, 3.91, 9.55], [1.36, 2.35, 11.75], [2.72, 3.12, 13.97], [1.36, 3.91, 16.2], [1.35, 2.34, 18.38], [1.36, 5.48, 7.38], [0.0, 6.26, 9.55], [0.0, 4.69, 11.75], [1.36, 5.47, 13.98], [0.0, 6.26, 16.21], [-0.01, 4.7, 18.4], [6.78, 0.78, 7.38], [5.42, 1.56, 9.55], [5.42, 0.0, 11.75], [6.78, 0.78, 13.97], [5.42, 1.56, 16.15], [5.41, 0.01, 18.37], [5.42, 3.13, 7.38], [4.07, 3.91, 9.55], [4.07, 2.35, 11.75], [5.43, 3.12, 13.97], [4.06, 3.91, 16.15], [4.06, 2.35, 18.3], [4.07, 5.48, 7.38], [2.71, 6.26, 9.55], [2.71, 4.69, 11.75], [4.08, 5.47, 13.97], [2.71, 6.26, 16.18], [2.71, 4.7, 18.38], [-2.04, 5.85, 30.99], [4.06, 7.01, 29.25], [2.02, 1.15, 27.53], [-2.04, 5.84, 24.32], [4.07, 7.01, 22.63], [2.02, 1.11, 20.8], [4.05, 2.33, 30.99], [2.03, 3.49, 29.25], [4.05, 4.67, 27.53], [4.05, 2.33, 24.39], [2.09, 3.46, 22.62], [4.09, 4.7, 20.8], [2.02, 5.85, 30.99], [-0.01, 7.01, 29.25], [6.08, 1.15, 27.53], [2.03, 5.82, 24.33], [4.09, 0.0, 22.69], [6.13, 1.12, 20.82], [-0.01, 2.33, 30.99], [6.09, 3.49, 29.25], [-0.02, 4.67, 27.53], [0.01, 2.33, 24.32], [6.09, 3.45, 22.67], [-0.01, 4.68, 21.01]], "largest_force_eV_per_A": 0.039}, "notes_on_the_results": {"warnings": ["ZrTe₂ has few states at its Fermi level, which its faces, strain or doping can therefore move, and it's calculated without spin–orbit coupling."]}, "run_times": ["structure search with the learned potential PET-MAD and D3 (78 atoms): 63 s on 16 vCPUs (AMD EPYC).", "r²SCAN+rVV10 relaxation of a slab in our DFT code, 3 runs (24 to 78 atoms): 38 to 122 s each on 16 vCPUs (AMD EPYC, Intel Xeon).", "r²SCAN+rVV10 single point of a slab in our DFT code (78 atoms): 251 s on 60 vCPUs (Intel Xeon).", "r²SCAN+rVV10 single point of a slab in our DFT code, 2 runs (24 to 54 atoms): 107 to 189 s each on 16 vCPUs (Intel Xeon)."]}